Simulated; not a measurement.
{"title": "Diffusion of Si through ZrN, by N vacancies", "series": ["Guests in ZrN, on the N site", "Si in conducting nitrides, on a non-metal's site"], "method": "Plane-wave PAW DFT in our DFT code, in a neutral periodic cell of the ideal crystal, of fixed size, at 0 K, with no zero-point energy or spin–orbit coupling. The learned potential PET-OMat-S 1.0 proposed starting structures, and gives none of the values. r²SCAN relaxed them with quicker settings: a 2×2×2 k-mesh, a smearing of 0.2 eV, coarser grids, larger cores for a host's late metals, and plane waves that fade out around 390 eV. r²SCAN's energies are single points at those structures, on a 6×6×6 mesh (interpolated from a coarser one) with that cutoff at 510 eV and a search for lower electronic and magnetic states, and are extrapolated from a smearing of 0.1 eV to none. PBEsol, RPBE and optB86b-vdW gave single points on the coarse mesh, with spin only where r²SCAN has moments and with those structures stretched to each one's own lattice, and take r²SCAN's correction for the mesh. HSE06 did likewise at r²SCAN's lattice, for r²SCAN's lowest form and highest saddle alone, though a hybrid on so coarse a mesh is unreliable in a conductor.", "search": "The potential found 4 forms and tried 44 paths between them. r²SCAN then made 5 relaxations, screened the saddles that could matter by single points, and made 2 climbing-image elastic bands, from bent starts. No saddle's vibrations were calculated. The search allows one vacancy, within 5.9 Å of the guest, and at most one host atom on a wrong site, so it leaves out clusters of vacancies. This is diffusion through the perfect lattice, while in a real film grain boundaries are often much faster.", "definitions": "The migration barrier is the highest saddle of the lowest path found on which the guest can travel without end, over the defect's lowest form. The pair has to travel as a whole, so the vacancy must also get round the guest, or leave it and come back. A binding energy is positive where the two attract. The activation energies are the highest saddle over the lone guest on its site, with and without the cost of making the vacancy, and hold at low temperature while few guests are paired. But where a vacancy costs less than the binding energy, most guests on these sites are paired in equilibrium, so the one with equilibrium vacancies counts from the pair, and equals the migration barrier. Clusters aren't allowed for. A guest that prefers another sort of site has to pay that difference too. A removed host atom goes to a reservoir at either of two limits. Each is where the host meets that pure element (hexagonal close-packed Zr; N₂ gas) or, if that comes first, where the other element's vacancies cost nothing. Each method has its own limits, which are named as in r²SCAN. These are outer bounds, which ignore antisites, the host's other compounds and any that the guest would form. A relaxation volume is by how much the defect would swell a free crystal, and directions are on the conventional cell's three axes.", "known_errors": "Against measurements, the main method's activation energies with equilibrium vacancies, taken at a pure element's chemical potential or midway between the two and not at these records' narrower limits, were 51% off on average (2.25 eV, and at worst 101% too high, for Mo in MoSi₂) for 10 cases in TiC, ZrC, NbC, NiAl, MoSi₂, TiSi₂, CoSi₂ and TiN, and 9 were too high. That misses our mark for the values. The other functionals erred alike. The cell's size and the search's limits explain a part. The rest, which wasn't tested, is probably that real samples are off stoichiometry, and diffuse by clusters of defects or along boundaries. So diffusion in a real film may be many decades faster. The barrier wasn't checked apart from the other terms. In tests, a final mesh 1.6 times as dense moved 9 barriers by 0.01 eV on average (0.4% of their size, and 0.03 eV at most), and 21 vacancies' formation energies by 0.03 eV on average (1.4% of their size, and 0.13 eV at most). Cells of twice the size moved 14 barriers by 0.09 eV on average (3.0% of their size, and 0.39 eV at most), and 12 vacancies' formation energies by 0.07 eV on average (2.3% of their size, and 0.29 eV at most). VASP in our DFT code's place moved 7 barriers by 0.01 eV on average (0.3% of their size, and 0.02 eV at most), and 4 vacancies' formation energies by 0.01 eV on average (0.3% of their size, and 0.02 eV at most). The search can miss a lower path or form. Of 53 routes that a test searched again, twice as hard and with other potentials, 4 ended with a saddle or a resting form over 0.1 eV lower, and 2 with one that much higher, by up to 23% of the barrier. Binding energies are less sure in proportion. The denser mesh moved 7 of them by 0.03 eV on average (9% of their size, and 0.06 eV at most), and the larger cells moved 10 by 0.04 eV (10%, and 0.14 eV at most).", "host": {"name": "ZrN", "structure": "rock salt", "space_group": "Fm-3m (225)", "r²SCAN lattice constants, Å": [4.586, 4.586, 4.586], "r²SCAN bulk modulus, GPa": 262, "supercell": "128 sites, at least 12.97 Å from their images", "formation energy, eV per atom": {"r²SCAN": -1.94, "PBEsol": -1.94, "RPBE": -1.54, "optB86b-vdW": -1.95}, "r²SCAN mean Bader charges, e": {"Zr": 1.98, "N": -1.98}, "r²SCAN chemical potentials, in eV from the pure elements'": {"Zr-rich (where N vacancies cost nothing)": {"Zr": -0.4, "N": -3.48}, "N-rich (where Zr vacancies cost nothing)": {"Zr": -2.62, "N": -1.26}}}, "values": {"migration barrier, eV": {"r²SCAN": 3.36, "PBEsol": 3.46, "RPBE": 3.21, "optB86b-vdW": 3.41, "HSE06": 3.38}, "vacancy's formation energy, eV": {"against pure N": {"r²SCAN": 3.48, "PBEsol": 3.4, "RPBE": 2.63, "optB86b-vdW": 3.5}, "Zr-rich (where N vacancies cost nothing)": {"r²SCAN": 0.0, "PBEsol": 0.0, "RPBE": 0.0, "optB86b-vdW": 0.0}, "N-rich (where Zr vacancies cost nothing)": {"r²SCAN": 2.22, "PBEsol": 2.97, "RPBE": 1.97, "optB86b-vdW": 2.82}}, "activation energy with equilibrium vacancies, eV": {"Zr-rich (where N vacancies cost nothing)": {"r²SCAN": 3.36, "PBEsol": 3.46, "RPBE": 3.21, "optB86b-vdW": 3.41}, "N-rich (where Zr vacancies cost nothing)": {"r²SCAN": 5.4, "PBEsol": 6.25, "RPBE": 5.02, "optB86b-vdW": 6.04}}, "binding energy of the lowest pair, eV": {"r²SCAN": 0.18, "PBEsol": 0.18, "RPBE": 0.16, "optB86b-vdW": 0.19}, "activation energy at a fixed concentration of vacancies, eV": {"r²SCAN": 3.18, "PBEsol": 3.27, "RPBE": 3.05, "optB86b-vdW": 3.22}, "r²SCAN binding energy of a pair 5.62 Å apart, partly with the quicker settings, eV": 0.01, "the path's highest hop that moves the guest": {"in which": "the guest moves 3.1 Å", "its top over the lowest pair, eV": {"r²SCAN": 3.36, "PBEsol": 3.37, "RPBE": 3.21, "optB86b-vdW": 3.35, "HSE06": 3.38}}, "directions": "That barrier is for travel in all three dimensions.", "agreement": "r²SCAN, PBEsol, RPBE and optB86b-vdW put the migration barrier from 3.21 to 3.46 eV, a spread of 7% of r²SCAN's value."}, "rates": {"about": "Each is log₁₀ of a rate in s⁻¹, as ν exp(−E/kT) with that functional's energy. ν is 7.8 THz, the frequency in a sine-shaped well of the limiting hop's r²SCAN height, length and mass. That leaves out the entropy and the number of equivalent hops, which can add two or more decades, and an error of 0.1 eV is 0.75 decades at 400 °C.", "one pair's passages over the highest saddle": {"100 °C": {"r²SCAN": -32.5, "PBEsol": -33.8, "RPBE": -30.5, "optB86b-vdW": -33.2}, "400 °C": {"r²SCAN": -12.3, "PBEsol": -13.0, "RPBE": -11.1, "optB86b-vdW": -12.6}, "800 °C": {"r²SCAN": -2.9, "PBEsol": -3.4, "RPBE": -2.2, "optB86b-vdW": -3.1}}}, "the lowest form, in r²SCAN": {"form": "The guest is on a site of N, 0.02 Å from its centre. Empty site: N (4.6 Å from the guest).", "guest's nearest atoms' distances, Å": {"Zr": [2.41, 2.43, 2.43, 2.43, 2.43, 2.44]}, "guest's Bader charge, e": -1.68, "guest's Bader volume, Å³": 18.7, "guest's moment, μB": 0.0, "relaxation volume, Å³": 13.7, "atoms around the guest (x y z from it, Å)": "Zr 2.41 0.00 0.00; Zr -0.01 0.00 2.43; Zr -0.01 2.43 0.00; Zr -0.01 -2.43 0.00; Zr -0.01 0.00 -2.43; Zr -2.44 0.00 0.00; N 2.30 -2.33 0.00; N 2.30 0.00 -2.33; N 2.30 0.00 2.33; N 2.30 2.33 0.00; N -0.02 -2.33 -2.33; N -0.02 -2.33 2.33; N -0.02 2.33 -2.33; N -0.02 2.33 2.33; N -2.34 2.34 0.00; N -2.34 0.00 2.33; N -2.35 0.00 -2.33; N -2.35 -2.33 0.00"}, "the highest saddle, in r²SCAN": {"on a hop in which": "the guest moves 3.1 Å", "guest's nearest atoms' distances, Å": {"Zr": [2.25, 2.25, 2.71, 2.71, 2.71, 2.71]}, "guest's Bader charge, e": -1.4, "guest's Bader volume, Å³": 20.0, "guest's moment, μB": 0.0, "relaxation volume, Å³": 17.0, "atoms around the guest (x y z from it, Å)": "Zr 0.00 1.59 -1.59; Zr 0.00 -1.59 1.59; Zr -2.22 1.10 1.10; Zr 2.22 -1.10 -1.10; Zr -2.21 -1.11 -1.11; Zr 2.21 1.11 1.11; N -2.37 1.25 -1.25; N 2.37 1.25 -1.25; N -2.37 -1.25 1.25; N 2.37 -1.25 1.25"}, "path": {"about": "Energies here are r²SCAN's with the quicker settings, over form A, which is the lowest with the final ones. These hops can be repeated without end, and each round advances the guest by 1.62 Å along [1 -1 0] on average.", "forms": {"A": {"energy, eV": 0.0, "form": "The guest is on a site of N, 0.02 Å from its centre. Empty site: N (4.6 Å from the guest)."}, "B": {"energy, eV": 0.03, "form": "The guest is on a site of N, 0.07 Å from its centre. Empty site: N (3.2 Å from the guest)."}, "C": {"energy, eV": 3.13, "form": "The guest is on a site of N, 0.13 Å from its centre. Empty or shared sites: N (3.1 Å from the guest), N (3.1 Å from the guest). An atom of N (3.5 Å from the guest) lies off the sites, 1.96 Å from an atom of Zr."}}, "hops": [{"from": "B", "to": "C", "in which": "an atom of N moves 1.87 Å", "top, eV": 3.45}, {"from": "C", "to": "B", "in which": "an atom of N moves 1.87 Å", "top, eV": 3.45}, {"from": "B", "to": "B", "in which": "the guest moves 3.1 Å", "top, eV": 3.45}]}, "run_times": ["r²SCAN relaxation of the perfect supercell, in our DFT code (128 atoms): 57 s on 16 vCPUs (AMD EPYC).", "r²SCAN single points at the full cutoff, on the fine mesh with a search for lower electronic states, and on the coarse mesh, in our DFT code, 7 runs (127 to 128 atoms): 750 to 2,115 s each on 16 vCPUs (AMD EPYC, Intel Xeon).", "single points in PBEsol, RPBE, optB86b-vdW, in our DFT code, 4 runs (127 to 128 atoms): 121 to 768 s each on 8 vCPUs (AMD EPYC).", "relaxations of a reference crystal or molecule in each functional, in our DFT code, 8 runs (2 to 8 atoms): 6 to 16 s each on 8 vCPUs (AMD EPYC).", "a search for forms and paths with the learned potential PET-OMat-S 1.0, which only proposes structures (127 atoms): 670 s on 8 vCPUs (AMD EPYC).", "a stretch of the search for the lowest path, which is many r²SCAN relaxations and elastic bands, in our DFT code (127 atoms): 997 s on 16 vCPUs (AMD EPYC).", "single points in HSE06, in our DFT code (127 atoms): 55 s on one H200.", "a search for single sites' forms with the learned potential PET-OMat-S 1.0, which only proposes structures, 2 runs (127 to 128 atoms): 62 to 353 s each on 4 vCPUs (AMD EPYC).", "r²SCAN relaxations of one site, in our DFT code, 2 runs (127 to 128 atoms): 57 to 105 s each on 8 vCPUs (AMD EPYC)."]}